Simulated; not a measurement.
{"formula": "La2Cu3AuSn4", "space_group": "P-4m2", "property": "orbital make-up of the electronic states", "method": {"name": "r²SCAN, with Löwdin's projections of the states", "program": "our DFT code", "known_error": "In our tests on 61 crystals, our DFT code and VASP agreed within 0.05 eV on a centre and 1 point on a share nine times in ten, but another choice of orbitals often changes a share by 10 to 60% of itself, and typically moves a centre by 0.1 eV, or by 0.3 for an early metal's d and 0.7 for a metal's p."}, "notes": ["Our DFT code projects the states on free atoms' orbitals, made orthogonal by Löwdin's method, and our own script averages over energy, so counts and shares are approximate.", "A shell's centre is the mean energy of the middle 80% of its filled states, over all its element's atoms, and its marks are the means around their 10% and 90% points. Its count includes its share of the bonds, so a formally empty shell has one too.", "Energies are from the Fermi level, and states are counted down to −12 eV, or −17 for La 5d, Sn 5s and Sn 5p. A shell may have gaps between its marks, so its centre is a mean and needn't be a level. Weight in a distant band can pull a mark far out, and the centre too.", "Densities of states are of both spins, and are converged to about 5%, except beside narrow peaks and in dips. Those at the Fermi level are averaged over about 0.1 eV, so beside a steep edge they take in its tail.", "The rest of the states lies in shells that aren't named, such as most elements' outer s, or in no orbital, as between the atoms. Most metals' empty p shells aren't projected on, so their neighbours' counts and shares take in part of that weight.", "The d shell of La is wide enough to take in part of the neighbours' states, so its weight in the filled states and at the Fermi level can be too high.", "The f shell of La is empty in the free atom, so its count is mixed in from other states, and its weight in the filled states and at the Fermi level depends much on the projection.", "These states are calculated without spin–orbit coupling, which would split Au 5d and Sn 5p."], "values": {"filled_shells": {"La 5d": {"electrons_per_atom": 2.2, "centre_eV": -2.32, "lower_mark_eV": -7.1, "upper_mark_eV": -0.4}, "La 4f": {"electrons_per_atom": 0.2, "centre_eV": -1.57, "lower_mark_eV": -4.9, "upper_mark_eV": -0.2}, "Cu 3d": {"electrons_per_atom": 9.7, "centre_eV": -3.3, "lower_mark_eV": -4.0, "upper_mark_eV": -2.4}, "Au 5d": {"electrons_per_atom": 9.6, "centre_eV": -5.16, "lower_mark_eV": -6.0, "upper_mark_eV": -3.5}, "Sn 5s": {"electrons_per_atom": 1.4, "centre_eV": -7.64, "lower_mark_eV": -9.7, "upper_mark_eV": -2.5}, "Sn 5p": {"electrons_per_atom": 3.0, "centre_eV": -2.96, "lower_mark_eV": -6.2, "upper_mark_eV": -0.7}}, "states_at_the_fermi_level_per_eV_per_atom": 0.37, "mean_states_per_eV_per_atom_in_ranges_from_the_fermi_level": {"−1.5 to 0 eV": 0.5, "−0.3 to 0 eV": 0.41, "0 to 0.3 eV": 0.36, "0 to 1.5 eV": 0.33}, "shares_at_the_fermi_level_percent": {"Sn 5p": 40, "La 5d": 29, "Cu 3d": 9, "La 4f": 6, "Sn 5s": 5, "Au 5d": 3, "the rest": 8}, "states_at_the_fermi_level_per_eV_per_atom_of_its_element": {"La 5d": 0.54, "La 4f": 0.11, "Cu 3d": 0.11, "Au 5d": 0.11, "Sn 5s": 0.042, "Sn 5p": 0.37}}, "structure": {"cell": {"a": 4.556, "c": 10.686}, "sites": [["La", "2g", 0, 0.5, 0.2448], ["Cu", "1a", 0, 0, 0], ["Cu", "2g", 0, 0.5, 0.6276], ["Au", "1b", 0.5, 0.5, 0], ["Sn", "1c", 0.5, 0.5, 0.5], ["Sn", "1d", 0, 0, 0.5], ["Sn", "2g", 0, 0.5, 0.8648]], "relaxed_in": "r²SCAN", "starting_structure": "a calculated one from the Alexandria database"}, "ground_state": {"method": "r²SCAN", "program": "our DFT code", "energy_above_hull_meV_per_atom": 5, "magnetic_order": "none"}, "notes_on_the_results": {"notes": ["Within 1.5 eV of the Fermi level the density of states, per eV and atom and averaged over about 0.1 eV, is highest (0.78) at the upper end of that range. Within 1.5 eV of the Fermi level it is lowest (0.20) at +0.55 eV."]}, "run_times": {"this_property": ["Our DFT code, r²SCAN single point with density of states (10 atoms, 256 k-points, 1,350-point k-mesh for the density of states): 41 s on 16 vCPUs (AMD EPYC)."]}}